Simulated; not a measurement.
{"formula": "AsPO5", "space_group": "C2/c", "property": "Bader charges", "method": {"name": "r²SCAN, with Bader's analysis of the density", "program": "our DFT code", "known_error": "In our tests on over 100 crystals, our DFT code's and VASP's mean charges of an element differed by 0.01 e in the median, and by about 0.3 e at most, in perchlorates, where our DFT code's match a calculation with all the electrons."}, "notes": ["Sites are numbered by element in the order of the structure's list, and are given only where an element's atoms differ by 0.05 e or more.", "A Bader charge is not an oxidation state: in a salt it's usually smaller, and in an alloy it also counts how the atoms share the space.", "Our own script averages the atoms' charges, and gives any maximum of the density on a bond between two like atoms of a non-metal or metalloid to those atoms.", "The remaining notes are on the crystal's structure and ground state.", "The gap in r²SCAN is typically 20 to 30% too narrow, by our tests."], "structure": {"cell": {"a": 6.379, "b": 7.843, "c": 6.536, "beta": 114.58}, "sites": [["As", "4a", 0, 0, 0], ["P", "4e", 0, 0.3256, 0.25], ["O", "4e", 0, 0.9145, 0.25], ["O", "8f", 0.1001, 0.2118, 0.1201], ["O", "8f", 0.1912, 0.439, 0.4137]], "relaxed_in": "r²SCAN", "starting_structure": "a calculated one from the Alexandria database"}, "values": {"mean_charges_e": {"As": 3.02, "P": 3.91, "O": -1.39}, "charges_of_unlike_sites_e": {"O1": -1.16, "O2": -1.43, "O3": -1.46}, "mean_basin_volumes_Å3": {"As": 5.6, "P": 2.7, "O": 13.2}}, "ground_state": {"method": "r²SCAN", "program": "our DFT code", "energy_above_hull_meV_per_atom": 14, "magnetic_order": "none"}, "notes_on_the_results": {"notes": ["The remaining notes are on the crystal's structure and ground state.", "The crystal lies 14 meV per atom above another structure of this formula, a measured one (COD 9012344) in space group P2_12_12_1."]}, "run_times": {"this_property": ["Our DFT code, r²SCAN single point with Bader charges (14 atoms, 288 k-points): 10 s on 16 vCPUs (AMD EPYC)."]}}